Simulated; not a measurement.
{"formula": "C33H33Fe3MoO3P3", "space_group": "R3", "property": "Bader charges", "method": {"name": "r²SCAN+rVV10, with Bader's analysis of the density", "program": "our DFT code", "known_error": "In our tests on over 100 crystals, our DFT code's and VASP's mean charges of an element differed by 0.01 e in the median, and by about 0.3 e at most, in perchlorates, where our DFT code's match a calculation with all the electrons."}, "notes": ["Sites are numbered by element in the order of the structure's list, and are given only where an element's atoms differ by 0.05 e or more.", "A Bader charge is not an oxidation state: in a salt it's usually smaller, and in an alloy it also counts how the atoms share the space.", "Our own script averages the atoms' charges, and gives any maximum of the density on a bond between two like atoms of a non-metal or metalloid to those atoms.", "The remaining notes are on the crystal's structure and ground state.", "In a crystal of molecules, the gap in r²SCAN+rVV10 was typically 35 to 45% narrower than by G₀W₀ in our tests."], "values": {"mean_charges_e": {"Mo": 1.16, "Fe": 0.84, "H": -0.03, "C": -0.12, "P": 1.64, "O": -1.24}, "charges_of_unlike_sites_e": {"H1": -0.51, "H2": 0.07, "H3": 0.08, "H4": 0.09, "H5": 0.07, "H6": 0.08, "H7": 0.08, "H8": 0.08, "H9": 0.08, "H10": -0.52, "H11": 0.07, "C1": -0.14, "C2": -0.16, "C3": -0.15, "C4": -0.13, "C5": -0.14, "C6": -0.15, "C7": 0.78, "C8": -0.76, "C9": -0.15, "C10": -0.15, "C11": -0.13}, "mean_basin_volumes_Å3": {"Mo": 14.0, "Fe": 10.2, "H": 7.2, "C": 10.8, "P": 13.2, "O": 19.1}}, "structure": {"cell": {"a": 19.377, "c": 6.851}, "sites": [["Mo", "3a", 0, 0, 0.0054], ["Fe", "9b", 0.0441, 0.5227, 0.6486], ["H", "9b", 0.0055, 0.9183, 0.5763], ["H", "9b", 0.0089, 0.7208, 0.1342], ["H", "9b", 0.0433, 0.8671, 0.2549], ["H", "9b", 0.0451, 0.2461, 0.3097], ["H", "9b", 0.0531, 0.6197, 0.334], ["H", "9b", 0.0554, 0.3485, 0.8038], ["H", "9b", 0.1358, 0.402, 0.2144], ["H", "9b", 0.1432, 0.4651, 0.5303], ["H", "9b", 0.148, 0.7203, 0.1048], ["H", "9b", 0.174, 0.1288, 0.7836], ["H", "9b", 0.2074, 0.4045, 0.6903], ["C", "9b", 0.0201, 0.4371, 0.4458], ["C", "9b", 0.0353, 0.5992, 0.8371], ["C", "9b", 0.0482, 0.2295, 0.811], ["C", "9b", 0.0574, 0.4972, 0.9298], ["C", "9b", 0.0556, 0.5672, 0.3755], ["C", "9b", 0.0855, 0.8467, 0.2356], ["C", "9b", 0.0915, 0.0244, 0.1749], ["C", "9b", 0.1004, 0.8934, 0.7663], ["C", "9b", 0.1407, 0.7688, 0.1569], ["C", "9b", 0.1545, 0.3581, 0.2146], ["C", "9b", 0.1639, 0.3429, 0.7173], ["P", "9b", 0.0153, 0.9071, 0.7775], ["O", "9b", 0.1446, 0.0419, 0.2813]], "relaxed_in": "r²SCAN+rVV10", "starting_structure": "a measured one from the Crystallography Open Database"}, "ground_state": {"method": "r²SCAN+rVV10", "program": "our DFT code", "energy_above_hull_meV_per_atom": 258, "magnetic_order": "none"}, "run_times": {"this_property": ["Our DFT code, r²SCAN+rVV10 single point with Bader charges (76 atoms, 54 k-points): 37 s on 16 vCPUs (AMD EPYC)."]}}